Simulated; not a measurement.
{"material": "amorphous C₅₀Si₅₀ at 2.539 g/cm³", "family": "covalent amorphous films", "design": {"base": "Si", "second": "C", "second_percent": 50, "third": null, "third_percent": 0, "fourth": null, "fourth_percent": 0, "packing": 98}, "nominal_atomic_percent": {"C": 50.0, "Si": 50.0}, "method": "One cell of this glass, which learned potentials quenched from the melt and DFT then relaxed. One cell's values scatter about the glass's. Springs hindered gas molecules from forming while it was hot, and where there is Si they also hinder any O from bonding to C or H. The density is an input. So fast a quench leaves far more dangling bonds than a real film has, and the composition may really crystallise or unmix. VASP then calculated the cells in r²SCAN+rVV10 at one k-point, without spin. A cell counts as relaxed if no force is over 0.15 eV/Å. A learned potential proposes how the ions follow a strain or a field, and directions in which it slides are pinned. That can leave one cell's modulus a fifth too high. The moduli are Voigt's averages, an upper bound. Neighbours are counted within 0.4 Å of the sum of their covalent radii but not across four-membered rings, and their means are over the atoms other than hydrogen. The mean bond length averages each kind of bond's median, and leaves out bonds to hydrogen. The formation energy is from the elements' crystals and molecules, whose runs had their own cutoff and k-meshes, with no correction. The electrons' responses are plain r²SCAN's. The spectrum is of independent electrons on a finer mesh, with the empty bands raised by HSE06's shift. The index is at 633 nm, from ε∞ in a finite field, with that spectrum's dispersion. A defect's absorption can pull a cell's index below √ε∞.", "check_against_measurements": {"summary": "Against measurements on deposited films, at their measured densities, this method's mean error, and its root-mean-square error in a change, were: Young's modulus 15% high and 31% (9 cases, and 4 with no value); index 31% high and 76% (10 cases, and 7 with no value); dielectric constant κ 4% low and 23% (13 cases, and 1 with no value). Over amorphous materials of all sorts, they were 1% high and 2% for 50 bond lengths, and 1% high and 13% for 53 coordination numbers. The index did no better than predicting no change. No formation energy or thermal conductivity was compared.", "properties": {"Young's modulus": {"bar": "missed, with an error in a change of 31%, against a bar of 22% and 143% for predicting no change", "least_change_taken_as_resolved": "37%"}, "dielectric constant κ": {"bar": "missed, with an error in a change of 23%, against a bar of 15% and 40% for predicting no change", "least_change_taken_as_resolved": "27%"}, "mean bond length": {"bar": "missed, with an error in a change of 2.7% among films, against a bar of 2% and 22% for predicting no change", "least_change_taken_as_resolved": "4%"}, "mean coordination number": {"bar": "missed, with an error in a change of 13% (15% among films), against a bar of 10% and 69% for predicting no change", "least_change_taken_as_resolved": "17%"}}, "failed": {"refractive index": "an error in a change of 76%, against a bar of 3.5% and 18% for predicting no change"}}, "atoms_in_the_cell": {"C": 50, "Si": 50}, "density_g_per_cm3": 2.539, "youngs_modulus_gpa": 232.119, "mean_coordination": 3.82, "mean_bond_length_angstrom": 1.929, "formation_energy_ev_per_atom": 0.256, "pressure_gpa": -11.692, "bulk_modulus_gpa": 109.422, "shear_modulus_gpa": 101.234, "failures": [], "structure_from_the_learned_potential": {"cubic_cell_side_angstrom": 10.945, "positions_angstrom": {"C": [[1.114, 2.695, 8.479], [6.13, 6.005, 9.012], [0.536, 8.939, 3.664], [4.503, 1.935, 4.506], [5.879, 2.195, 1.54], [0.355, 6.866, 9.234], [0.949, 5.303, 6.682], [1.893, 0.695, 2.978], [7.732, 1.649, 5.259], [5.616, 10.232, 0.276], [3.173, 6.887, 7.405], [3.431, 4.758, 4.912], [1.884, 4.951, 10.336], [1.905, 2.014, 5.657], [5.129, 0.331, 10.125], [0.718, 2.679, 0.787], [10.256, 0.966, 4.291], [10.56, 9.636, 9.437], [3.201, 3.695, 2.181], [7.637, 10.44, 8.77], [3.512, 7.873, 10.242], [6.479, 2.746, 9.272], [7.124, 4.507, 6.866], [9.969, 3.57, 5.946], [2.304, 10.586, 0.13], [5.207, 8.695, 7.531], [3.876, 3.886, 7.535], [5.613, 0.293, 6.882], [9.742, 6.776, 4.828], [0.82, 7.813, 0.835], [3.455, 8.76, 2.305], [3.198, 9.83, 5.253], [8.367, 9.629, 5.699], [2.469, 10.899, 8.034], [5.905, 10.31, 3.722], [5.93, 4.52, 3.129], [8.043, 0.232, 2.447], [4.887, 7.373, 4.598], [8.191, 4.703, 0.37], [0.539, 8.508, 6.688], [9.273, 1.512, 10.267], [3.411, 2.463, 10.287], [8.765, 7.387, 7.7], [10.753, 10.717, 1.36], [10.481, 0.45, 7.309], [9.885, 3.989, 9.135], [8.473, 7.714, 10.703], [0.483, 4.183, 3.658], [8.826, 3.151, 2.629], [9.749, 5.226, 0.771]], "Si": [[1.493, 9.032, 5.221], [0.305, 10.783, 3.174], [0.245, 2.554, 4.804], [10.403, 3.805, 2.011], [9.296, 0.363, 5.811], [3.976, 10.247, 7.018], [2.876, 0.856, 4.418], [9.414, 0.161, 8.923], [7.437, 6.15, 10.37], [1.321, 1.335, 7.303], [3.871, 9.216, 0.547], [4.983, 5.626, 4.137], [9.51, 8.012, 6.162], [10.655, 5.222, 5.137], [0.66, 9.931, 7.91], [2.301, 4.381, 3.492], [1.176, 6.939, 7.563], [9.717, 7.911, 3.414], [2.381, 3.526, 0.586], [3.577, 3.023, 5.756], [8.313, 3.202, 9.926], [9.043, 0.181, 0.837], [4.327, 7.736, 6.235], [7.546, 6.077, 7.681], [6.23, 0.304, 1.972], [1.922, 6.923, 10.447], [6.854, 9.712, 7.178], [2.684, 3.579, 9.007], [7.256, 3.798, 1.993], [6.257, 0.837, 8.661], [4.451, 9.037, 3.832], [7.521, 9.621, 10.572], [1.384, 0.907, 1.276], [8.148, 3.325, 5.951], [9.868, 7.134, 1.148], [5.23, 2.163, 10.709], [10.861, 2.531, 10.024], [0.654, 9.642, 0.093], [10.881, 3.915, 7.557], [5.956, 0.892, 5.135], [10.893, 5.227, 10.086], [3.212, 0.558, 9.796], [4.803, 3.058, 2.825], [8.666, 1.618, 3.528], [5.788, 4.164, 8.15], [2.868, 5.257, 6.613], [4.507, 7.405, 8.796], [7.8, 9.674, 3.757], [1.739, 8.367, 2.349], [9.72, 7.906, 9.21]]}}, "structure_relaxed_by_dft": {"cubic_cell_side_angstrom": 10.945, "positions_angstrom": {"C": [[1.13, 2.69, 8.467], [6.125, 6.012, 9.014], [0.499, 8.936, 3.687], [4.523, 1.933, 4.509], [5.895, 2.209, 1.529], [0.361, 6.859, 9.248], [0.951, 5.297, 6.677], [1.962, 0.619, 2.942], [7.743, 1.64, 5.262], [5.616, 10.239, 0.281], [3.174, 6.878, 7.445], [3.417, 4.778, 4.905], [1.9, 4.944, 10.344], [1.909, 2.009, 5.631], [5.133, 0.342, 10.12], [0.714, 2.664, 0.797], [10.28, 0.976, 4.265], [10.571, 9.633, 9.45], [3.187, 3.654, 2.203], [7.642, 10.431, 8.776], [3.536, 7.851, 10.275], [6.479, 2.748, 9.263], [7.138, 4.519, 6.859], [9.971, 3.559, 5.948], [2.315, 10.578, 0.108], [5.242, 8.672, 7.51], [3.879, 3.882, 7.529], [5.622, 0.289, 6.886], [9.728, 6.769, 4.833], [0.823, 7.796, 0.85], [3.41, 8.876, 2.324], [3.172, 9.91, 5.23], [8.374, 9.634, 5.713], [2.462, 10.889, 8.026], [5.909, 10.335, 3.738], [5.895, 4.538, 3.088], [8.053, 0.236, 2.449], [4.786, 7.394, 4.582], [8.193, 4.686, 0.346], [0.54, 8.496, 6.698], [9.275, 1.513, 10.273], [3.413, 2.458, 10.287], [8.771, 7.4, 7.715], [10.772, 10.706, 1.35], [10.49, 0.451, 7.303], [9.886, 3.978, 9.13], [8.466, 7.723, 10.718], [0.472, 4.185, 3.652], [8.799, 3.19, 2.663], [9.75, 5.218, 0.756]], "Si": [[1.483, 9.026, 5.229], [0.295, 10.762, 3.16], [0.24, 2.568, 4.809], [10.394, 3.81, 2.016], [9.297, 0.374, 5.809], [3.983, 10.241, 7.018], [2.906, 0.836, 4.45], [9.423, 0.159, 8.924], [7.432, 6.157, 10.387], [1.327, 1.333, 7.291], [3.859, 9.258, 0.528], [4.944, 5.648, 4.117], [9.527, 8.025, 6.174], [10.658, 5.217, 5.143], [0.666, 9.93, 7.917], [2.282, 4.377, 3.508], [1.175, 6.921, 7.575], [9.67, 7.896, 3.407], [2.375, 3.509, 0.583], [3.579, 3.028, 5.752], [8.305, 3.201, 9.907], [9.054, 0.185, 0.831], [4.329, 7.69, 6.275], [7.544, 6.106, 7.65], [6.241, 0.322, 1.987], [1.928, 6.909, 10.462], [6.878, 9.71, 7.175], [2.687, 3.569, 9.003], [7.241, 3.79, 1.95], [6.26, 0.833, 8.656], [4.426, 9.113, 3.861], [7.532, 9.611, 10.577], [1.384, 0.894, 1.227], [8.153, 3.316, 5.945], [9.863, 7.124, 1.155], [5.237, 2.159, 10.698], [10.863, 2.538, 10.003], [0.663, 9.612, 0.092], [10.886, 3.897, 7.557], [5.974, 0.881, 5.141], [10.9, 5.219, 10.082], [3.219, 0.559, 9.768], [4.808, 3.029, 2.845], [8.663, 1.629, 3.527], [5.791, 4.177, 8.148], [2.862, 5.25, 6.628], [4.534, 7.381, 8.81], [7.81, 9.685, 3.768], [1.702, 8.384, 2.367], [9.729, 7.913, 9.23]]}}, "run_times": ["melt and quenches on learned NEPs in LAMMPS, and an anneal on PET-MAD-S 1.6, 6 runs (100 atoms): 2,349 to 5,403 s each on 4 vCPUs (AMD EPYC, Intel Xeon).", "r²SCAN+rVV10 relaxation in VASP, 6 runs (100 atoms): 251 to 962 s each on 16 vCPUs (AMD EPYC, Intel Xeon).", "r²SCAN response to a field in VASP, 4 runs (100 atoms): 563 to 1,937 s each on 16 vCPUs (AMD EPYC, Intel Xeon).", "r²SCAN+rVV10 force constants in VASP, 4 runs (100 atoms): 459 to 807 s each on 16 vCPUs (AMD EPYC, Intel Xeon).", "r²SCAN+rVV10 elastic constants in VASP, 6 runs (100 atoms): 517 to 1,372 s each on 16 vCPUs (AMD EPYC, Intel Xeon).", "HSE06 levels in VASP, 4 runs (100 atoms): 65 to 117 s each on 16 vCPUs (AMD EPYC, Intel Xeon).", "r²SCAN optical spectrum in VASP, 4 runs (100 atoms): 262 to 390 s each on 16 vCPUs (AMD EPYC, Intel Xeon)."]}